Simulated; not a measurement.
{"formula": "Er2FeGa8", "space_group": "P4/mmm", "property": "Bader charges", "method": {"name": "r²SCAN, with Bader's analysis of the density", "program": "our DFT code", "known_error": "In our tests on ten compounds of lanthanides with 4f in the core, our DFT code's charge on the lanthanide was 0.03 to 0.08 e higher than VASP's, and no other element's differed by more."}, "notes": ["Sites are numbered by element in the order of the structure's list, and are given only where an element's atoms differ by 0.05 e or more.", "A Bader charge is not an oxidation state: in a salt it's usually smaller, and in an alloy it also counts how the atoms share the space.", "Our own script averages the atoms' charges, and gives any maximum of the density on a bond between two like atoms of a non-metal or metalloid to those atoms.", "Electrons between the atoms, as in an electride, count as an atom's unless the density has a maximum there.", "The remaining notes are on the crystal's structure and ground state.", "Er is calculated as trivalent, with its 4f electrons held in the core, so their moment and levels are left out. Its PAW file is pslibrary's, regenerated with an added f projector that was set by agreement with VASP.", "r²SCAN puts the magnetic metals Cr, Fe and Co too low in energy beside many of their compounds, so one that has been made can seem unstable, most of all where that element is among its competing phases.", "r²SCAN can give a metal moments that are too large, or that the real one lacks, and can choose the wrong order."], "structure": {"cell": {"a": 4.19, "c": 11.026}, "sites": [["Er", "2g", 0, 0, 0.3081], ["Fe", "1a", 0, 0, 0], ["Ga", "2e", 0, 0.5, 0.5], ["Ga", "2h", 0.5, 0.5, 0.3065], ["Ga", "4i", 0, 0.5, 0.1183]], "relaxed_in": "r²SCAN", "starting_structure": "a calculated one from the Materials Project"}, "values": {"mean_charges_e": {"Er": 1.39, "Fe": -0.24, "Ga": -0.32}, "charges_of_unlike_sites_e": {"Ga1": -0.45, "Ga2": -0.49, "Ga3": -0.16}, "mean_basin_volumes_Å3": {"Er": 15.4, "Fe": 13.5, "Ga": 18.7}}, "ground_state": {"method": "r²SCAN", "program": "our DFT code", "energy_above_hull_meV_per_atom": 10, "magnetic_order_without_4f_moments": "antiferromagnetic"}, "run_times": {"this_property": ["Our DFT code, r²SCAN single point with Bader charges (22 atoms, 243 k-points, spin-polarised): 62 s on 16 vCPUs (AMD EPYC)."]}}